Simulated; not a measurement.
{"formula": "CaLa2Ga2", "space_group": "P4/mbm", "property": "magnetic moments under pressure", "method": {"name": "r²SCAN, from cells of slightly less and more volume with the shape and atoms relaxed, at 0 K", "program": "dft", "known_error": "In our tests of r²SCAN on three strongly magnetic metals, the net moment's fall with pressure was within 12% of the measured one in two of them, but three times too small in YFe₂, and in 29 crystals whose d ln m/d ln V was 1 or more, another meta-GGA found no magnetic order in half, and typically differed by a factor of two in the rest."}, "notes": ["The remaining notes are on the crystal's structure and ground state.", "r²SCAN can give a metal moments that are too large, or that the real one lacks, and can choose the wrong order."], "caution": "The crystal's structure or ground state is in some doubt; see the notes after the results.", "values": {"log_moment_slope_with_log_volume": -0.33, "hydrostatic_bulk_modulus_GPa": 46.0}, "structure": {"cell": {"a": 8.153, "c": 4.476}, "sites": [["Ca", "2a", 0, 0, 0], ["La", "4h", 0.1725, 0.6725, 0.5], ["Ga", "4g", 0.3845, 0.8845, 0]], "relaxed_in": "r²SCAN", "starting_structure": "a calculated one from the Alexandria database"}, "ground_state": {"method": "r²SCAN", "program": "dft", "energy_above_hull_meV_per_atom": 41, "magnetic_order": "ferromagnetic", "kind_of_order_is_decided_in_this_method": false}, "notes_on_the_results": {"notes": ["With 2% less and more volume (steps of 0.02 in ln V), and the shape and atoms relaxed, in the same magnetic order, the pressure changes by +0.95 and −0.89 GPa, which is a bulk modulus of 46.0 GPa. Each 1% of volume changes a by 0.35% and c by 0.30%.", "The integral of the spin density's size, which is 0.22 μB per atom, changes by +0.75% when squeezed and by −0.58% when stretched, so d ln m/d ln V is −0.33. The net moment changes by +0.009 and −0.007 μB per formula unit.", "The remaining notes are on the crystal's structure and ground state.", "The magnetic order is undecided, since a rougher run with opposed spins, which are slight within the atomic spheres, ended near or below parallel spins and wasn't followed up."]}, "run_times": {"this_property": ["r²SCAN relaxation in a fixed cell, 7 runs (10 atoms, 300 k-points, spin-polarised): from 31 s (1 step) to 1.8 min (2 steps) on 16 vCPUs (Intel Xeon), summing to 6.0 min."]}}